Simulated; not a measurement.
{"reaction": "AlH3(OMe2) → AlH3 + Me2O", "what": "Loss of OMe2 from (dimethyl ether)trihydridoaluminium as a neutral molecule, in the gas", "ligands": {"OMe2": "dimethyl ether"}, "about": "Each species is calculated as one uncharged molecule in vacuum, in its lowest form found, whatever its form in a real solid, liquid or vapour. Molecules are chosen to fill series, and some have never been made.", "series": ["Loss of OMe2 from MH3(OMe2) as a neutral molecule, in the gas", "Loss of L from AlH3L as a neutral molecule, in the gas", "Loss of OMe2 from Al(OMe2)Z3 as a neutral molecule, in the gas"], "method": {"program": "The DFT code, in Gaussian basis sets, with all electrons and scalar relativity (X2C).", "structures": "Shapes, conformers and spins were searched with the learned potential OrbMol-v2. The lowest few of each spin were then relaxed in PBE0-D3(BJ), which also gave the harmonic vibrations. That used x2c-TZVPPall on C and H, and the energies' basis on other atoms.", "energies": "Single points on those structures, each with a search for lower electronic states, in x2c-TZVPPall (quadruple zeta from K on) with added diffuse functions, and with no counterpoise correction. Open shells are unrestricted, and so is a singlet where that lowers it. Each species has the spin that is lowest in ωB97M-V, which is the main method. ωB97M(2) is a double hybrid.", "CCSD(T)": "On restricted Hartree–Fock orbitals, in x2c-TZVPPall, plus MP2's change on going to x2c-QZVPPall with added diffuse functions. Hf to Hg instead have cc-pwCVTZ-PP and cc-pwCVQZ-PP, with core potentials. The valence is correlated, with any shells just under it, and the rest is frozen. It isn't extrapolated to a complete basis.", "thermal_terms": "An ideal gas at 1 bar, of rigid rotors with PBE0-D3(BJ)'s unscaled harmonic vibrations. The entropy of modes under about 100 cm⁻¹ is damped by Grimme's formula. Only one conformer counts, so entropies and free energies of floppy molecules are rough. All the methods share these terms, and the spin–orbit shift.", "charges_and_bond_orders": "Intrinsic charges and spin populations come from the DFT code's own form of intrinsic atomic orbitals, and bond orders are Wiberg–Mayer indices in similar orbitals.", "spin_orbit_coupling": "Only degenerate radicals' first-order lowering is counted, from their PBE0 orbitals, or for a free atom from the DFT code's built-in PBE atom."}, "check_against_measurements": "On 25 measured binding enthalpies of neutral ligands (mostly CO on transition metals, and amines and ethers on group 13), ωB97M-V is off by a mean of 13 kJ/mol (12%), and misses the marks that were set beforehand. Its changes between like molecules are 52% off, and 23 of the 27 clear ones have the right sign. The other methods' mean errors are PBE0-D3(BJ) 14% (a miss), r²SCAN-D4 17% (a miss), ωB97M(2) 27% (a miss), CCSD(T) 9.9% on 18. CCSD(T)'s leaves out 2 cases with a free Cu atom or opposed spins, withheld by a rule made after this check showed that such values can be far off.", "check_of_the_search": "Of 139 random reactions that were searched again, with 2.5 times the effort and other random starts, 0 of 263 species and 2 of 32 saddles came out over 4 kJ/mol lower. The largest fall in a barrier was 41 kJ/mol (13%). The reaction enthalpies moved by a mean of 0.1 kJ/mol (0.04%). That leaves out 1 whose repeat hadn't ended.", "products_less_reactants": {"enthalpy_at_298_K_kJ_per_mol": {"ωB97M-V": 97.5, "PBE0-D3(BJ)": 95.5, "r²SCAN-D4": 100.1, "ωB97M(2)": 97.1, "CCSD(T)": 99.0}, "agreement": "The 5 values agree on its sign. They span 5 kJ/mol, or 5% of ωB97M-V's.", "its_parts_kJ_per_mol": {"ωB97M-V electronic energy": 106.4, "spin–orbit shift": 0.0, "PBE0-D3(BJ) zero-point energy": -11.5, "heating to 298 K": 2.5}, "PBE0-D3(BJ)_entropy_at_298_K_J_per_mol_K": 132, "ωB97M-V_Gibbs_energy_at_1_bar_kJ_per_mol": {"298 K": 58, "500 K": 31, "700 K": 5}, "D3(BJ)_dispersion's_part_of_PBE0's_value_kJ_per_mol": 8.7}, "the_broken_bond_in_PBE0-D3(BJ)": {"ligand": "OMe2", "distances_Å": {"Al–O": 1.982}, "bond_order": 0.35, "relaxed_force_constant_N_per_m": 104, "ligand's_intrinsic_charge_e": 0.21, "ligand's_Bader_charge_e": -0.01, "electronic_energy_to_part_the_unrelaxed_fragments_kJ_per_mol": 122, "their_relaxation_afterwards_kJ_per_mol": {"the rest": -14, "the ligand": -4}}, "ceilings_on_the_rate": {"method": "A rough ceiling, as no path was searched: the equilibrium constant, times the rate at which the two products would rejoin if every collision of hard spheres 5 Å across did so, and at most kT/h. A barrier to rejoining, a change of spin or the need to line up makes the real rate lower, perhaps by powers of ten. It's the forward rate alone, in the high-pressure limit, so a small molecule at a reactor's pressure can be far slower, and a surface far faster. The rates aren't checked against measurements, and an error of 10 kJ/mol changes one 8-fold at 300 °C. The methods share their entropies, whose error can be tenfold too, and isn't in the spread.", "200 °C": {"log10_of_the_rate_per_s": {"ωB97M-V": 6.1, "PBE0-D3(BJ)": 6.3, "r²SCAN-D4": 5.8, "ωB97M(2)": 6.2, "CCSD(T)": 6.0}, "spread_across_methods_in_powers_of_ten": 0.5, "in_ωB97M-V": {"set_by": "the products' parting", "ΔH_kJ_per_mol": 96, "log10_of_the_prefactor_of_exp(−ΔH/RT)_per_s": 16.7}}, "300 °C": {"log10_of_the_rate_per_s": {"ωB97M-V": 8.0, "PBE0-D3(BJ)": 8.1, "r²SCAN-D4": 7.7, "ωB97M(2)": 8.0, "CCSD(T)": 7.8}, "spread_across_methods_in_powers_of_ten": 0.4, "in_ωB97M-V": {"set_by": "the products' parting", "ΔH_kJ_per_mol": 94, "log10_of_the_prefactor_of_exp(−ΔH/RT)_per_s": 16.5}}, "400 °C": {"log10_of_the_rate_per_s": {"ωB97M-V": 9.2, "PBE0-D3(BJ)": 9.4, "r²SCAN-D4": 9.0, "ωB97M(2)": 9.3, "CCSD(T)": 9.1}, "spread_across_methods_in_powers_of_ten": 0.4, "in_ωB97M-V": {"set_by": "the products' parting", "ΔH_kJ_per_mol": 93, "log10_of_the_prefactor_of_exp(−ΔH/RT)_per_s": 16.4}}}, "species": [{"species": "AlH3(OMe2)", "name": "(dimethyl ether)trihydridoaluminium", "formula": "C2H9AlO", "spin": "singlet", "starts_relaxed": {"by the learned potential": 32, "by DFT, until clearly higher": 1}, "in_PBE0-D3(BJ)": {"bonds_to_the_centre": [{"ligand": "H", "count": 3, "distances_Å": {"Al–H": 1.598}, "bond_order": 0.91, "relaxed_force_constant_N_per_m": 197, "ligand's_intrinsic_charge_e": -0.26}, {"ligand": "OMe2", "count": 1, "distances_Å": {"Al–O": 1.982}, "bond_order": 0.35, "relaxed_force_constant_N_per_m": 104, "ligand's_intrinsic_charge_e": 0.21}], "angles_degrees": {"H–Al–H": [117, 120], "H–Al–O": [99]}, "centre's_charge_e": {"intrinsic": 0.57, "Bader": 2.29}, "dipole_moment_D": 4.98, "highest_filled_level_eV": -7.41, "orbital_gap_eV": 6.96, "zero_point_energy_kJ_per_mol": 269.2, "entropy_at_298_K_J_per_mol_K": 340, "strongest_harmonic_infrared_bands_[cm⁻¹,km/mol]": [[762, 724], [772, 172], [1106, 72], [1831, 298], [1856, 320]], "atoms_Å": "Al 0.000 0.000 0.000; H 0.033 1.570 0.291; H -0.519 -0.529 -1.415; H -0.229 -0.964 1.261; C 2.330 -1.588 -0.729; O 1.941 -0.297 -0.266; C 2.805 0.215 0.745; H 2.290 -2.309 0.091; H 1.624 -1.870 -1.507; H 3.340 -1.534 -1.137; H 2.784 -0.436 1.622; H 2.434 1.203 1.006; H 3.819 0.284 0.349"}}, {"species": "AlH3", "name": "aluminium trihydride", "formula": "H3Al", "spin": "singlet", "starts_relaxed": {"by the learned potential": 16, "by DFT, until clearly higher": 3}, "in_PBE0-D3(BJ)": {"bonds_to_the_centre": [{"ligand": "H", "count": 3, "distances_Å": {"Al–H": 1.584}, "bond_order": 0.93, "relaxed_force_constant_N_per_m": 212, "ligand's_intrinsic_charge_e": -0.23}], "angles_degrees": {"H–Al–H": [120]}, "centre's_charge_e": {"intrinsic": 0.7, "Bader": 2.22}, "dipole_moment_D": 0.0, "highest_filled_level_eV": -8.57, "orbital_gap_eV": 6.8, "zero_point_energy_kJ_per_mol": 48.1, "entropy_at_298_K_J_per_mol_K": 208, "strongest_harmonic_infrared_bands_[cm⁻¹,km/mol]": [[702, 324], [785, 414], [1927, 516]], "atoms_Å": "Al 0.000 0.000 0.000; H 0.311 0.949 -1.230; H 1.128 -0.303 1.071; H -1.438 -0.645 0.160"}}, {"species": "Me2O", "name": "dimethyl ether", "formula": "C2H6O", "smiles": "COC", "spin": "singlet"}], "run_times": ["search over shapes, conformers and spins, with the learned potential OrbMol-v2, 3 runs (4 to 13 atoms): 11 to 54 s each on 4 vCPUs (AMD EPYC, Intel Xeon).", "PBE0-D3(BJ) relaxations and vibrations, in the DFT code, 3 runs (4 to 13 atoms): 11 to 80 s each on 4 vCPUs (AMD EPYC).", "single points in four functionals, with PBE0's charges and bond orders, in the DFT code, 3 runs (4 to 13 atoms): 12 to 77 s each on 4 vCPUs (AMD EPYC).", "CCSD(T) in a triple-zeta basis, and MP2 in a quadruple-zeta one, in the DFT code (13 atoms): 30 s on 16 vCPUs (AMD EPYC).", "CCSD(T) in a triple-zeta basis, and MP2 in a quadruple-zeta one, in the DFT code (4 atoms): 5 s on 4 vCPUs (AMD EPYC).", "CCSD(T) in a triple-zeta basis, and MP2 in a quadruple-zeta one, in the DFT code (9 atoms): 9 s on 8 vCPUs (AMD EPYC).", "PBE0-D3(BJ) single points of the two unrelaxed fragments, in the DFT code (4 atoms): 8 s on 4 vCPUs (AMD EPYC)."]}